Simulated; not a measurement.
{"formula": "Mn(SO4)2", "space_group": "R3", "property": "effective masses", "method": {"name": "r²SCAN+U without spin–orbit coupling or phonons, as the bare bands' conductivity masses, averaged over each edge's carriers at 300 K", "program": "The DFT code and BoltzTraP2 26.3.1"}, "notes": ["A carrier's mass is the harmonic mean over directions.", "The distance to the next band is the least at one k-point, among the states within 0.1 eV of the edge.", "A density-of-states mass is that of one band with both spins which would hold as many carriers.", "The moments are held in their order, which a real crystal may have lost at 300 K. Another order, even of nearly the same energy, can halve or double a heavy mass.", "These masses can depend strongly on the U, and with the same U two codes differed by a quarter in one of our tests. Real carriers in such a crystal may hop as small polarons, which are left out.", "Coordinates of k are in the reciprocal axes of the conventional cell.", "The remaining notes are on the crystal's structure and ground state.", "In our tests on oxides, the gap in r²SCAN with a U missed measured ones by 0.5 eV on average, and was about as often too wide as too narrow.", "r²SCAN+U can choose the wrong magnetic order, or give one to a crystal that really has none."], "caution": "Some of these results are doubtful; see the notes after them.", "structure": {"cell": {"a": 7.951, "c": 21.943}, "sites": [["Mn", "3a", 0, 0, 0], ["Mn", "3a", 0, 0, 0.1986], ["Mn", "3a", 0, 0, 0.508], ["S", "9b", 0, 0.7117, 0.6054], ["S", "9b", 0.0046, 0.3013, 0.1057], ["O", "9b", 0.0179, 0.2152, 0.0461], ["O", "9b", 0.0412, 0.838, 0.9415], ["O", "9b", 0.0841, 0.8607, 0.2501], ["O", "9b", 0.0942, 0.8651, 0.5556], ["O", "9b", 0.14, 0.6862, 0.3282], ["O", "9b", 0.1675, 0.4419, 0.4359], ["O", "9b", 0.1962, 0.4417, 0.8183], ["O", "9b", 0.2126, 0.4363, 0.1235]], "relaxed_in": "r²SCAN+U (U = 1.7 eV on Mn)", "starting_structure": "a calculated one from the Materials Project"}, "values": {"electron_mass_mₑ": 9.4, "electron_masses_by_direction_mₑ": {"in the ab plane": 11, "along c": 7.6}, "electron_density_of_states_mass_mₑ": 9.2, "effective_density_of_conduction_states_at_300_K_per_cm3": 7e+20, "conduction_bottom_at": "Γ", "distance_to_the_next_conduction_band_of_its_spin_eV": 0.0, "distance_to_the_conduction_bottom_of_the_other_spin_eV": 1.87, "hole_mass_mₑ": 9.3, "hole_masses_by_direction_mₑ": {"in the ab plane": 9.5, "along c": 9.1}, "hole_density_of_states_mass_mₑ": 9.8, "effective_density_of_valence_states_at_300_K_per_cm3": 7.7e+20, "valence_top_at": "near k = (0.11, 0.47, 0.28)", "distance_to_the_next_valence_band_of_its_spin_eV": 0.0, "distance_to_the_valence_top_of_the_other_spin_eV": 0.13}, "ground_state": {"method": "r²SCAN+U", "program": "dft", "energy_above_hull_meV_per_atom": 46, "magnetic_order": "ferromagnetic"}, "notes_on_the_results": {"notes": ["Two bands of one spin meet at the conduction bottom, to within 5 meV.", "HSE06 puts the valence top at zone-boundary point k = (0, 0, 1.5), so the holes' masses may differ from these.", "The gap of these bands, 0.90 eV, is well under HSE06's, 1.82, but HSE06 can overstate the gaps of such compounds, so either may be the nearer."], "on_the_method": {"known_error": "We have no test on magnets or on bands as narrow as its electrons' and holes', whose masses depend strongly on the functional and the U, and whose real carriers often hop as small polarons."}}, "run_times": {"this_property": ["r²SCAN+U single point with band energies, 5 runs (33 atoms, 100 k-points, spin-polarised): from 33 s (bands at 2 k-points) to 4.3 min (bands at 320 k-points) on 16 vCPUs, summing to 14 min.", "BoltzTraP2, band interpolation and Boltzmann transport (33 atoms, 17 bands, 206 irreducible k-points): 6 s on 4 vCPUs (Intel Xeon).", "Together these used 3.6 vCPU-hours."]}}